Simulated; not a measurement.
{"formula": "Ti4C3P", "space_group": "P6_3/mmc", "property": "orbital make-up of the electronic states", "method": {"name": "r²SCAN, with Löwdin's projections of the states", "program": "our DFT code", "known_error": "In our tests on 61 crystals, our DFT code and VASP agreed within 0.05 eV on a centre and 1 point on a share nine times in ten, but another choice of orbitals often changes a share by 10 to 60% of itself, and typically moves a centre by 0.1 eV, or by 0.3 for an early metal's d and 0.7 for a metal's p."}, "notes": ["Our DFT code projects the states on free atoms' orbitals, made orthogonal by Löwdin's method, and our own script averages over energy, so counts and shares are approximate.", "A shell's centre is the mean energy of the middle 80% of its filled states, over all its element's atoms, and its marks are the means around their 10% and 90% points. Its count includes its share of the bonds, so a formally empty shell has one too.", "Energies are from the Fermi level, and states are counted down to −17 eV. A shell may have gaps between its marks, so its centre is a mean and needn't be a level. Weight in a distant band can pull a mark far out, and the centre too.", "Densities of states are of both spins, and are converged to about 5%, except beside narrow peaks and in dips. Those at the Fermi level are averaged over about 0.1 eV, so beside a steep edge they take in its tail.", "The rest of the states lies in shells that aren't named, such as most elements' outer s, or in no orbital, as between the atoms. Most metals' empty p shells aren't projected on, so their neighbours' counts and shares take in part of that weight."], "structure": {"cell": {"a": 3.132, "c": 21.348}, "sites": [["Ti", "4e", 0, 0, 0.1687], ["Ti", "4f", "1/3", "2/3", 0.0562], ["C", "2a", 0, 0, 0], ["C", "4f", "1/3", "2/3", 0.6174], ["P", "2c", "1/3", "2/3", 0.25]], "relaxed_in": "r²SCAN", "starting_structure": "a calculated one from the Open Quantum Materials Database"}, "values": {"filled_shells": {"Ti 3d": {"electrons_per_atom": 2.8, "centre_eV": null, "lower_mark_eV": null, "upper_mark_eV": -1.0}, "C 2p": {"electrons_per_atom": 3.4, "centre_eV": -3.29, "lower_mark_eV": -5.0, "upper_mark_eV": -1.9}, "P 3p": {"electrons_per_atom": 3.8, "centre_eV": -3.57, "lower_mark_eV": -5.9, "upper_mark_eV": -1.0}}, "states_at_the_fermi_level_per_eV_per_atom": 0.31, "mean_states_per_eV_per_atom_in_ranges_from_the_fermi_level": {"−1.5 to 0 eV": 0.22, "−0.3 to 0 eV": 0.29, "0 to 0.3 eV": 0.34, "0 to 1.5 eV": 0.37}, "shares_at_the_fermi_level_percent": {"Ti 3d": 80, "C 2p": 9, "P 3p": 8, "the rest": 4}, "states_at_the_fermi_level_per_eV_per_atom_of_its_element": {"Ti 3d": 0.49, "C 2p": 0.072, "P 3p": 0.19}}, "ground_state": {"method": "r²SCAN", "program": "our DFT code", "energy_above_hull_meV_per_atom": 2, "magnetic_order": "none"}, "notes_on_the_results": {"notes": ["Part of Ti 3d lies far down, among the s bands, which pull its lower mark down to −8.1 eV, and can pull its centre too, which comes out at −3.12 eV, so neither is given as a value.", "Within 1.5 eV of the Fermi level the density of states, per eV and atom and averaged over about 0.1 eV, is highest (0.56) at +0.90 eV. Within 1.5 eV of the Fermi level it is lowest (0.12) at −0.85 eV."]}, "run_times": {"this_property": ["Our DFT code, r²SCAN single point with density of states (16 atoms, 507 k-points, 1,728-point k-mesh for the density of states): 12 s on 16 vCPUs (AMD EPYC)."]}}